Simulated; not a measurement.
{"formula": "MgZnSnSe4", "space_group": "I-4", "property": "Seebeck coefficient against doping and temperature", "of": {"carriers": "holes"}, "method": {"name": "Boltzmann equation at a constant relaxation time, on r²SCAN's bands with spin–orbit coupling and without rVV10", "program": "The DFT code and BoltzTraP2 26.3.1", "known_error": "In our only tests with gaps over 1 eV in r²SCAN, on three oxides and TiCoSb, whose gaps reach 2.2 eV, it fell short of all 14 measured coefficients, typically by a third."}, "notes": ["BoltzTraP2 interpolated the bands from 118 k-points that symmetry leaves distinct, and misses further points near the edges by about 1 meV.", "Each mass is that of one parabolic band with as many holes and the same conductivity or Seebeck coefficient.", "The values without an axis are for grains of all orientations side by side.", "While one sign of carrier conducts, the coefficient depends on how the relaxation time changes with energy, and not on its length. The second set of values has scattering in proportion to the density of states, which in doped crystals missed measurements by more, nearly always falling short, and sometimes had the wrong sign.", "Doping only moves the Fermi level in the static crystal's bands, which is crude at 10²¹ per cm³. Phonon drag and polarons are left out, and whether the crystal can be so doped or so heated isn't calculated.", "The remaining notes are on the crystal's structure and ground state.", "The gap in r²SCAN+rVV10 is typically 20 to 30% too narrow, by our tests.", "With spin–orbit coupling a gap in r²SCAN+rVV10 is usually too narrow, so it needn't be nearer the real one than the gap without."], "caution": "Some of these results are doubtful; see the notes after them.", "structure": {"cell": {"a": 5.737, "c": 11.21}, "sites": [["Mg", "2a", 0, 0, 0], ["Zn", "2c", 0, 0.5, 0.25], ["Sn", "2b", 0, 0, 0.5], ["Se", "8g", 0.2352, 0.259, 0.6395]], "relaxed_in": "r²SCAN+rVV10", "starting_structure": "a calculated one from the Alexandria database"}, "values": {"net_doping_per_cm3": [1e+18, 1e+19, 1e+20, 1e+21], "seebeck_coefficient_microvolt_per_K": {"300 K": [503, 315, 165, 65], "600 K": [651, 454, 268, 120], "900 K": [726, 528, 334, 162]}, "seebeck_coefficient_with_scattering_by_density_of_states_microvolt_per_K": {"300 K": [371, 187, 74, 24], "600 K": [523, 328, 158, 49], "900 K": [608, 412, 224, 78]}, "seebeck_coefficient_by_axis_microvolt_per_K": {"a": {"300 K": [496, 308, 163, 65], "600 K": [648, 452, 266, 119], "900 K": [723, 525, 332, 160]}, "c": {"300 K": [522, 331, 171, 65], "600 K": [658, 461, 273, 124], "900 K": [732, 534, 339, 168]}}, "conductivity_over_relaxation_time_1e18_per_ohm_m_s": {"300 K": [0.03, 0.29, 2.6, 22], "600 K": [0.025, 0.25, 2.4, 21], "900 K": [0.021, 0.21, 2.1, 19]}, "conductivity_over_relaxation_time_by_axis_1e18_per_ohm_m_s": {"a": {"300 K": [0.033, 0.32, 2.7, 23], "600 K": [0.026, 0.26, 2.5, 22], "900 K": [0.022, 0.22, 2.2, 19]}, "c": {"300 K": [0.025, 0.25, 2.4, 21], "600 K": [0.023, 0.23, 2.2, 20], "900 K": [0.02, 0.2, 2.0, 18]}}, "undoped_seebeck_coefficient_microvolt_per_K": {"900 K": -555}, "undoped_seebeck_coefficient_with_scattering_by_density_of_states_microvolt_per_K": {"900 K": -894}, "undoped_seebeck_coefficient_by_axis_microvolt_per_K": {"a": {"900 K": -577}, "c": {"900 K": -499}}, "undoped_conductivity_over_relaxation_time_1e18_per_ohm_m_s": {"900 K": 0.00021}, "undoped_conductivity_over_relaxation_time_by_axis_1e18_per_ohm_m_s": {"a": {"900 K": 0.00023}, "c": {"900 K": 0.00018}}, "undoped_carriers_of_each_sign_per_cm3": {"900 K": 2000000000000000.0}, "fermi_level_below_the_valence_band_top_eV": {"300 K": [-0.07, -0.01, 0.07, 0.22], "600 K": [-0.23, -0.11, 0.02, 0.2], "900 K": [-0.42, -0.24, -0.06, 0.16]}, "conductivity_mass_in_electron_masses": {"300 K": [0.93, 0.96, 1.1, 1.3], "600 K": [1.1, 1.1, 1.2, 1.3], "900 K": [1.3, 1.3, 1.3, 1.5]}, "seebeck_mass_in_electron_masses": {"300 K": [1.1, 1.1, 1.5, 2.2], "600 K": [1.7, 1.7, 1.8, 2.3], "900 K": [2.0, 2.0, 2.1, 2.3]}, "highest_power_factor_over_relaxation_time_1e10_W_per_m_K2_s": {"300 K": 9.5, "600 K": 30, "900 K": 50}, "doping_at_that_power_factor_per_cm3": {"300 K": 9e+20, "600 K": 1e+21, "900 K": 1e+21}, "seebeck_coefficient_at_that_power_factor_microvolt_per_K": {"300 K": 70, "600 K": 120, "900 K": 162}, "with_a_coefficient_of_at_least_100_microvolt_per_K": {"highest_power_factor_over_relaxation_time_1e10_W_per_m_K2_s": {"300 K": 9.1}, "doping_at_that_power_factor_per_cm3": {"300 K": 4e+20}, "seebeck_coefficient_at_that_power_factor_microvolt_per_K": {"300 K": 101}}, "gap_of_these_bands_eV": 1.62}, "ground_state": {"method": "r²SCAN+rVV10", "program": "dft", "energy_above_hull_meV_per_atom": 43, "magnetic_order": "none"}, "notes_on_the_results": {"notes": ["The bands have a gap of 1.62 eV, against a gap of 1.73 eV without spin–orbit coupling.", "Within 0.3 eV of their top, the valence bands have maxima at Γ (one valley) and at Γ (one valley, 0.09 eV lower).", "The undoped values hang on the gap, and the coefficient above all on the assumption that electrons and holes have the same relaxation time. At 900 K they hold only for a perfect crystal, since a real one's defects can outnumber so few carriers. At 900 K the coefficient can be tens of μV/K off, since the sums count no state over 18 kT from the Fermi level. At 300 and 600 K the gap is too wide for the sums to give them.", "The highest power factor is sought among the dopings of 10¹⁷ to 10²¹ per cm³ that give the coefficient the carriers' own sign, and leave the Fermi level within 0.5 eV of the gap. At 600 and 900 K it is still rising at one of those limits. At 300 K its coefficient is under 100 μV/K in size, so the carriers' own conduction of heat would leave a poor thermoelectric."]}, "run_times": {"this_property": ["r²SCAN single point, 2 runs (7 atoms): 10 s (4×4×4 k-mesh) and 18 s (200 k-points) on 4 vCPUs (AMD EPYC).", "r²SCAN single point with band energies, 2 runs (7 atoms, 4×4×4 k-mesh): 8 s (bands at 3 k-points) and 16 s (bands at 62 k-points) on 4 vCPUs (AMD EPYC).", "r²SCAN+SOC single point with band energies, 3 runs (7 atoms, 4×4×4 k-mesh): from 8 s (bands at 21 k-points) to 15 s (bands at 92 k-points) on 16 vCPUs (AMD EPYC), summing to 33 s.", "r²SCAN+SOC single point with band energies (7 atoms, 4×4×4 k-mesh, bands at 3 k-points): 26 s on 4 vCPUs (Intel Xeon).", "BoltzTraP2, band interpolation and Boltzmann transport (7 atoms, 10 bands, 118 irreducible k-points): 13 s on 4 vCPUs (AMD EPYC).", "BoltzTraP2, band interpolation and search for valleys (7 atoms, 10 bands, 118 irreducible k-points): 9 s on 4 vCPUs (AMD EPYC).", "Together these used 15 vCPU-minutes."]}}